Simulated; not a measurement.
{"formula": "Np3ZrP4", "space_group": "Cmmm", "property": "Mössbauer parameters", "of": {"nucleus": "237Np"}, "method": {"name": "r²SCAN", "program": "dft", "known_error": "In our tests its isomer shifts missed 6 measured ones by 6 mm/s on average, of a range of 92."}, "notes": ["The parameters are for atoms at rest. They are calculated with harder PAW data than usual. Velocities are for the γ ray of 59.54 keV. The coupling is eQVzz, for the ground level's tabulated quadrupole moment Q of +3886 mb (Stone, IAEA, INDC(NDS)-0833, 2021). A site's number counts its element's sites in the structure's order.", "The isomer shift is against NpAl₂, from the density at the nucleus by a straight line that is fitted to the measured shifts of 6 sites. So few sites, of which only one is in a metal, make the known error itself unsure. The one of Np(VI) was missed by 16 mm/s when it was left out of the fit. We haven't compared this nucleus's calculated couplings with measured ones.", "Spin–orbit coupling is left out, which can move the gradients at and beside Np. In our tests it moved some heavy elements' by next to nothing, and Bi's in Bi₂Se₃ by over half.", "The gradients are those of the magnetic state, whose order, uneven filling of the orbitals or slight distortion can give a site a gradient or an asymmetry that the structure's symmetry forbids.", "The remaining notes are on the crystal's structure and ground state.", "A partly filled 5f shell has several states in r²SCAN, and a calculation can end in one that is up to 0.1 eV per atom above the lowest, with another gap and another ranking of the magnetic orders. In our tests, r²SCAN's volumes for metals with moments on uranium, plutonium or americium ran from 6% too small to 15% too large.", "The ground state's moments on neptunium are the spins alone, without the orbital moments that spin–orbit coupling brings. The real moments on neptunium, and their order, may be quite different, and in many such metals they vanish.", "DFT can miss strong correlation in the 5f bands of neptunium, so the real states at the Fermi level may be quite different.", "r²SCAN can give a metal moments that are too large, or that the real one lacks, and can choose the wrong order."], "caution": "The crystal's structure or ground state is in some doubt; see the notes after the results.", "values": {"sites": {"Np1": {"isomer_shift_mm_per_s": 16, "quadrupole_coupling_mm_per_s": null}, "Np2": {"isomer_shift_mm_per_s": 9, "quadrupole_coupling_mm_per_s": null}}, "mean_isomer_shift_mm_per_s": 11}, "structure": {"cell": {"a": 7.957, "b": 11.228, "c": 3.989}, "sites": [["Np", "2a", 0, 0, 0], ["Np", "4f", 0.25, 0.25, 0.5], ["Zr", "2b", 0.5, 0, 0], ["P", "4h", 0.2648, 0, 0.5], ["P", "4i", 0, 0.2574, 0]], "relaxed_in": "r²SCAN", "starting_structure": "a calculated one from the Alexandria database"}, "ground_state": {"method": "r²SCAN", "program": "dft", "energy_above_hull_meV_per_atom": 0, "magnetic_order": "ferromagnetic", "kind_of_order_is_decided_in_this_method": false}, "notes_on_the_results": {"notes": ["At Np1 the calculation gives a quadrupole coupling eQVzz of +7.58 mm/s, from Vzz = +3.87 along a and η = 0.77, with Vzz in 10²¹ V/m².", "At Np2 the calculation gives a quadrupole coupling eQVzz of +8.14 mm/s, from Vzz = +4.16 at 25° to its shortest bond (to P) and η = 0.56, with Vzz in 10²¹ V/m².", "No quadrupole coupling is given as a value, since the f shell may be partly filled, and this calculation can't be relied on for which of its orbitals are filled.", "No hyperfine field is given, since at Np it usually comes mostly from the 5f electrons' orbital moment, which needs spin–orbit coupling.", "The remaining notes are on the crystal's structure and ground state.", "The magnetic order is undecided, since an order that lay near or below parallel spins in rougher runs has no final run on this structure.", "Relaxing the crystal in its magnetic order failed or led to another order, so its structure is not its own minimum.", "A distortion to a lower symmetry strains the crystal by up to 0.4%, which is averaged out in the structure that is given."]}, "run_times": {"this_property": ["r²SCAN single point with electric field gradients, with its SCF unconverged, 2 runs (16 atoms, spin-polarised, 800 eV cutoff): 8.5 min (294 k-points) and 23 min (8×8×8 k-mesh) on 16 vCPUs (AMD EPYC).", "r²SCAN single point with electric field gradients, 2 runs (16 atoms, spin-polarised, 800 eV cutoff): 41 min (294 k-points) and 42 min (8×8×8 k-mesh) on 32 vCPUs (Intel Xeon).", "Together these used 53 vCPU-hours."]}}